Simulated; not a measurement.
{"formula": "Sc3MgIn", "space_group": "Cmcm", "property": "electric field gradients and quadrupole couplings", "method": {"name": "r²SCAN", "program": "dft", "known_error": "In our tests on 74 crystals, none a known magnet or with a U, 83 quadrupole couplings lay typically 10% from the measured ones, but small ones can be far off, and in four salts with nearly degenerate d orbitals Fe's Mössbauer splittings were mostly 1.6 to 3 times too large."}, "notes": ["The gradients are for atoms at rest. Vzz is the tensor's principal value of largest size. A coupling is the size of eQVzz/h, for the isotope's tabulated quadrupole moment Q (Stone, IAEA, INDC(NDS)-0833, 2021). A site's number counts its element's sites in the structure's order.", "Spin–orbit coupling is left out, which can move the gradients at and beside In. In our tests it moved some heavy elements' by next to nothing, and Bi's in Bi₂Se₃ by over half.", "The gradients are those of the magnetic state, whose order, uneven filling of the orbitals or slight distortion can give a site a gradient or an asymmetry that the structure's symmetry forbids. Where it makes a site's atoms differ, the largest is given. An NQR line leaves out the hyperfine field of that order, which would split it.", "The remaining notes are on the crystal's structure and ground state.", "r²SCAN can give a metal moments that are too large, or that the real one lacks, and can choose the wrong order."], "caution": "Some of these results are doubtful; see the notes after them.", "values": {"sites": {"Sc1": {"Vzz_1e21_V_per_m2": -0.3, "asymmetry": 0.17, "isotope": "45Sc", "quadrupole_coupling_size_MHz": 1.61, "highest_NQR_line_MHz": 0.344}, "Sc2": {"Vzz_1e21_V_per_m2": 0.88, "asymmetry": 0.02, "isotope": "45Sc", "quadrupole_coupling_size_MHz": 4.69, "highest_NQR_line_MHz": 1.01}, "Sc3": {"Vzz_1e21_V_per_m2": 0.63, "asymmetry": 0.85, "isotope": "45Sc", "quadrupole_coupling_size_MHz": 3.37, "highest_NQR_line_MHz": 0.665}, "Mg": {"Vzz_1e21_V_per_m2": -0.56, "asymmetry": 0.03, "isotope": "25Mg", "quadrupole_coupling_size_MHz": 2.69, "highest_NQR_line_MHz": 0.808}, "In": {"Vzz_1e21_V_per_m2": 0.95, "asymmetry": 0.14, "Vzz_axis": "along b", "isotope": "115In", "quadrupole_coupling_size_MHz": 17.8, "highest_NQR_line_MHz": 2.96}}}, "structure": {"cell": {"a": 4.846, "b": 19.636, "c": 4.846}, "sites": [["Sc", "4c", 0, 0.0532, 0.25], ["Sc", "4c", 0, 0.2498, 0.25], ["Sc", "4c", 0, 0.4454, 0.25], ["Mg", "4c", 0, 0.8484, 0.25], ["In", "4c", 0, 0.6539, 0.25]], "relaxed_in": "r²SCAN", "starting_structure": "a calculated one from the Alexandria database"}, "ground_state": {"method": "r²SCAN", "program": "dft", "energy_above_hull_meV_per_atom": 19, "magnetic_order": "ferrimagnetic", "kind_of_order_is_decided_in_this_method": false}, "notes_on_the_results": {"notes": ["By Löwdin's projections, In's p orbital along the axis of Vzz holds 1.05 electrons, and the two across it 1.11 each on average. These counts move charge from anions to cations, so they compare only between sites with like neighbours, and to about 0.03 electron. In our tests an imbalance of under 0.2 electron followed the gradient poorly.", "At Sc1, Sc2, Sc3 and Mg, a coarser mesh of k-points may change the gradient by up to a quarter, or by 0.04 × 10²¹ V/m² where it is small.", "Where the asymmetry is near 1, Vzz's sign and axis say little.", "The remaining notes are on the crystal's structure and ground state.", "The magnetic order is undecided, since the lowest states are too close to rank with confidence."]}, "run_times": {"this_property": ["r²SCAN single point with electric field gradients, 2 runs (10 atoms, spin-polarised): 43 s (800 k-points) and 97 s (1,944 k-points) on 16 vCPUs (AMD EPYC).", "r²SCAN single point (10 atoms, 384 k-points, spin-polarised): 30 s on 16 vCPUs (AMD EPYC).", "Together these used 45 vCPU-minutes."]}}